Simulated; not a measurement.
{"formula": "Ti6ZnBi", "space_group": "Pm-3", "property": "a calculation that gave no result", "of": {"calculation": "a slab", "settings": {"faces": 3, "most_electrons": 2100, "hybrid_electrons": 1200, "states": true, "thickness": 12, "hybrid": false}, "face": "(1 1 0)", "cut": "2 of 3"}, "method": {"name": "a slab, for the crystal as relaxed in r²SCAN", "program": "dft"}, "notes": ["The remaining notes are on the crystal's structure and ground state.", "r²SCAN can give a metal moments that are too large, or that the real one lacks, and can choose the wrong order."], "caution": "Some of these results are doubtful; see the notes after them.", "structure": {"cell": {"a": 5.194}, "sites": [["Ti", "6f", 0.2401, 0, 0.5], ["Zn", "1a", 0, 0, 0], ["Bi", "1b", 0.5, 0.5, 0.5]], "relaxed_in": "r²SCAN", "starting_structure": "a calculated one from the Open Quantum Materials Database"}, "ground_state": {"method": "r²SCAN", "program": "dft", "energy_above_hull_meV_per_atom": 41, "magnetic_order": "antiferromagnetic", "kind_of_order_is_decided_in_this_method": false}, "notes_on_the_results": {"notes": ["Those differ slightly, which adds to the error of any difference between the runs, and can by itself fail a check.", "The slab of (1 1 0) gave no values. A run needed more time or memory than it was given.", "The remaining notes are on the crystal's structure and ground state.", "The magnetic order is undecided, since the lowest states are too close to rank with confidence.", "In its magnetic order, a distortion strains the crystal by up to 0.2% and shifts atoms by up to 0.03 Å, which is averaged out in the structure that is given."]}, "run_times": {"this_calculation": ["The learned potential PET-OMat, first guess at the structure, which DFT may not use (16 atoms): 10 s on 4 vCPUs (AMD EPYC).", "The learned potential PET-OMat, screening and relaxations of candidate slabs, 3 runs (at most 96 atoms): from 42 s (1 face) to 2.3 min (7 faces) on 16 vCPUs (AMD EPYC), summing to 4.9 min.", "r²SCAN relaxation in a fixed cell, 5 runs (spin-polarised, cell with vacuum): from 3.0 min (32 atoms, 25 k-points, 5 steps) to 21 min (64 atoms, 15 k-points, 5 steps) on 16 vCPUs (Intel Xeon), summing to 50 min.", "r²SCAN single point, 10 runs (spin-polarised): from 2.8 min (16 atoms, 832 k-points) to 35 min (64 atoms, 40 k-points, cell with vacuum) on 16 vCPUs, summing to 84 min.", "r²SCAN relaxation in a fixed cell, with its SCF unconverged (48 atoms, 20 k-points, spin-polarised, cell with vacuum): 69 min on 16 vCPUs (Intel Xeon).", "r²SCAN relaxation in a fixed cell, unfinished (48 atoms, 20 k-points, spin-polarised, cell with vacuum): 10 h on 32 vCPUs (Intel Xeon).", "r²SCAN relaxation in a fixed cell (48 atoms, 20 k-points, spin-polarised, cell with vacuum, 6 steps): 58 min on 16 vCPUs (Intel Xeon).", "Together these used 391 vCPU-hours."]}}